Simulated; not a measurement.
{"what": "The passage of one Cr atom through monolayer 1H-MoS₂ with two S vacancies, one in each face and as close as they can be, at 6% biaxial tension.", "series": ["Metals through monolayer 1H-MoS₂ with two S vacancies, one in each face and as close as they can be, at 6% biaxial tension (the metal changes)", "Cr through monolayer 1H-MoS₂ with two S vacancies, one in each face and as close as they can be, under biaxial tension (the strain changes)"], "method": "Plane-wave PAW DFT in our DFT code, with a smooth cutoff about 480 eV, Gaussian smearing of 0.01 eV, a dipole correction and a search for lower electronic states at each minimum and top. Structures, and every value that names no other method, are from r²SCAN+rVV10 on Γ alone, at its own lattice constant. The values of HSE06+rVV10, rev-vdW-DF2, RPBE are single points at those structures, and not their own minima or saddles. HSE06's rVV10 has our DFT code's own fitted damping. RPBE has no dispersion. Each value under energies includes the change that r²SCAN+rVV10 gave on a Γ-centred 3×3 k-mesh. The periodic cell is neutral, with one guest, and the sheet free-standing, with no substrate, metal film or field. Energies are static, with no zero-point or thermal terms, and with collinear spin and no spin–orbit coupling.", "search": "The learned potential PET-MAD-S 1.6 proposed the structures: it dropped the atom on up to ten spots of each face (or of one, where they're alike) and put it at 16 random places in the sheet, all within 2.5 Å of the defect's middle, and relaxed 15 ways through, of which 1 had its minima relaxed in DFT. The minima and tops given here were then relaxed in r²SCAN+rVV10, with every atom free and the cell fixed, the tops by a climbing elastic band. The atom was also dropped into the widest channel in r²SCAN+rVV10 itself. The path is the lowest over all those hops, which may be joined through copies by symmetry. Hops that looked far lower than the highest weren't climbed. No path was tried on which the atom stays behind in place of one of the sheet's, so a lower route may exist.", "lab_check": "The barriers are unchecked, as we found no measured one for a metal's passage through a known opening. Against related measurements, mostly on supported sheets or bulk crystals, r²SCAN+rVV10 missed two of our marks. Taking a top under the free atom's energy plus 0.3 eV as passable, it gave 4 of 5 reported outcomes (3 of them inferred with DFT's help), but not the only one that was blocked, Au at bilayer silica. For K on graphene it gave a binding 46% (0.46 eV) stronger, and a height just over 7% lower, than those on graphite, against marks of 25% and 7%. It met our marks on 6 bond lengths in graphene's holes (1.2% off on average; 4 are EXAFS fits of N-doped carbon powders) and on adatoms' sites and magnetism (5 of 6 right, but not Co's site).", "known_errors": "The search can miss a lower path or minimum. A second one, with other random starts and twice the effort, moved 5 of 58 random cases' barriers by over 0.1 eV: one down by 0.4 eV (53%), and four up by 8 to 14%. Another learned potential led DFT to a barrier over 0.1 eV lower in 2 of 27 (by 4 to 5%), and to such a deeper minimum in 1 of 28 (by 7% of its binding). Cells about twice as large moved 10 barriers by 0.05 eV on average (1.5% of their mean, but 45% of the smallest), and their binding energies by up to 7%, though the cases that depend most on the k-mesh weren't among them. In 4 cases VASP, on the same structures, differed by up to 0.02 eV in the barrier (at most 8%) and up to 0.13 eV in the binding energy (29% of that one).", "definitions": "A minimum counts if the guest has pulled none of the sheet's atoms from its place and lies within 3.3 Å of the defect's axis, or else only where no other was found. A landing is the lowest such one that an atom dropped from that side relaxed into, which can lie within the sheet, or at which the proposed paths stopped at over 2.1 Å from the middle on that side, if the way from there has the same top. A barrier is the path's top over that landing, so it leaves out the energy to get away again afterwards. The binding energy is the free atom's and the empty sheet's, less that of the deepest minimum that counts, which needn't lie on the path. A height is over the sheet's middle plane, as that lies about the atom. The solid metal is antiferromagnetic bcc Cr.", "empty_sheet": {"cell": "Mo27S52", "unstrained_lattice_constant_A": 3.172, "faces_are_alike": true, "widest_straight_channel_radius_to_the_nuclei_A": 1.88, "cell_moment_muB": {"r²SCAN+rVV10": 0.0, "HSE06+rVV10": 0.0, "rev-vdW-DF2": 0.0, "RPBE": 0.0}, "highest_filled_and_lowest_empty_level_from_the_upper_vacuum_eV": {"r²SCAN+rVV10": [-5.77, -5.45], "HSE06+rVV10": [-6.1, -5.48]}, "about": "This is the lowest form that was found from starts near the plain cut. One whose atoms have hopped to other sites could be lower.", "largest_move_as_the_opening_relaxed_A": 0.12}, "free_atom_moment_muB": {"r²SCAN+rVV10": 6.0, "HSE06+rVV10": 6.0, "rev-vdW-DF2": 6.0, "RPBE": 6.0}, "outcome": "In r²SCAN+rVV10 the cell's moment is 2 μB at the upper landing and 0 at the top, so the barrier assumes that the spin changes freely on the way. In r²SCAN+rVV10 the opening holds the atom 1.4 eV more tightly than the perfect sheet does, so getting away costs more than passing.", "energies": {"barrier_from_above_eV": {"r²SCAN+rVV10": 0.95, "HSE06+rVV10": 0.64, "rev-vdW-DF2": 1.19, "RPBE": 1.48}, "binding_energy_eV": {"r²SCAN+rVV10": 3.57, "HSE06+rVV10": 3.85, "rev-vdW-DF2": 3.48, "RPBE": 2.79}, "top_over_the_free_atom_eV": {"r²SCAN+rVV10": -2.62, "HSE06+rVV10": -3.21, "rev-vdW-DF2": -2.29, "RPBE": -1.31}, "deepest_minimum_over_the_solid_metal_eV": {"r²SCAN+rVV10": 0.18}, "top_over_the_solid_metal_eV": {"r²SCAN+rVV10": 1.13}, "deepest_minimum_over_an_adatom_on_the_perfect_sheet_eV": {"r²SCAN+rVV10": -1.37, "HSE06+rVV10": -1.54, "rev-vdW-DF2": -1.42, "RPBE": -1.34}, "top_over_an_adatom_on_the_perfect_sheet_eV": {"r²SCAN+rVV10": -0.42, "HSE06+rVV10": -0.9, "rev-vdW-DF2": -0.22, "RPBE": 0.14}}, "agreement": {"barrier_from_above": "The 4 functionals span 0.84 eV (88% of r²SCAN+rVV10's value), and agree on the sign.", "binding_energy": "The 4 functionals span 1.06 eV (30% of r²SCAN+rVV10's value), and agree on the sign.", "top_over_the_free_atom": "The 4 functionals span 1.90 eV (73% of r²SCAN+rVV10's value), and agree on the sign."}, "rates": {"about": "log₁₀ of the passages a second of an atom at the upper landing, by Arrhenius's law with an assumed, and not calculated, attempt frequency of 10¹³ per second. It leaves out getting away on the far side, and the atom's leaving by easier ways.", "at_100_C": {"r²SCAN+rVV10": 0.2, "HSE06+rVV10": 4.4, "rev-vdW-DF2": -3.1, "RPBE": -7.0, "spread_in_decades": 11.3}, "at_400_C": {"r²SCAN+rVV10": 5.9, "HSE06+rVV10": 8.2, "rev-vdW-DF2": 4.1, "RPBE": 1.9, "spread_in_decades": 6.3}}, "landing_from_above": {"height_A": 1.41, "nearest_neighbours_A": {"Mo": [2.61, 2.61, 2.61]}, "guest_hirshfeld_moment_muB": 3.6, "guest_bader_charge_e": 0.49, "largest_move_of_a_sheet_atom_A": 0.33, "cell_moment_muB": {"r²SCAN+rVV10": 2.0, "HSE06+rVV10": 2.0, "rev-vdW-DF2": 2.0, "RPBE": 2.0}, "highest_filled_and_lowest_empty_level_from_the_upper_vacuum_eV": {"r²SCAN+rVV10": [-5.63, -5.36], "HSE06+rVV10": [-5.9, -5.32]}}, "top_of_the_path": {"height_A": 0.0, "nearest_neighbours_A": {"Mo": [2.47, 2.47, 2.47]}, "guest_hirshfeld_moment_muB": 3.45, "guest_bader_charge_e": 0.32, "largest_move_of_a_sheet_atom_A": 0.63, "cell_moment_muB": {"r²SCAN+rVV10": 0.0, "HSE06+rVV10": 0.0, "rev-vdW-DF2": 0.0, "RPBE": 0.0}, "highest_filled_and_lowest_empty_level_from_the_upper_vacuum_eV": {"r²SCAN+rVV10": [-5.92, -5.76], "HSE06+rVV10": [-6.32, -5.92]}, "energy_of_bending_the_sheet_alone_eV": 0.68}, "path": {"about": "From above to below, in r²SCAN+rVV10, without the finer mesh. Energies count from the landing from above, and the images' include the smearing's entropy.", "steps": [{"minimum_eV": 0.0, "height_A": 1.41, "nearest_neighbours_A": {"Mo": [2.61, 2.61, 2.61]}}, {"hop": "climbed", "top_eV": 0.85, "images_height_A": [1.41, 0.85, 0.0, -0.59, -1.04, -1.41], "images_eV": [0.0, 0.38, 0.85, 0.59, 0.2, 0.0], "images_cell_moment_muB": [2.0, 2.0, 0.0, 2.0, 2.0, 2.0]}, {"minimum_eV": 0.0, "height_A": -1.41, "nearest_neighbours_A": {"Mo": [2.61, 2.61, 2.61]}}], "crosses_this_far_from_the_axis_A": 0.0}, "structures": {"about": "Cartesian positions in Å, from r²SCAN+rVV10, of the guest and of 24 of the sheet's atoms about its way.", "cell": [[15.132, 8.737, 0.0], [-15.132, 8.737, 0.0], [0.0, 0.0, 17.0]], "empty": ["Mo 3.30 -1.90 0.00", "Mo 1.60 0.91 0.00", "S 3.27 0.02 1.50", "S 3.27 0.02 -1.50", "Mo 5.02 0.98 0.00", "Mo -1.61 0.93 0.00", "Mo -3.36 3.86 0.00", "S -1.65 2.82 1.50", "S -1.65 2.82 -1.50", "Mo 0.00 3.81 0.00", "S 1.65 2.81 1.50", "S 1.65 2.81 -1.50", "Mo 3.35 3.85 0.00", "Mo -1.66 -4.83 0.00", "Mo -3.30 -1.90 0.00", "S -1.61 -2.84 1.50", "S -1.61 -2.84 -1.50", "Mo 1.66 -4.83 0.00", "Mo 0.01 -1.84 0.00", "S 1.62 -2.84 1.50", "S 1.62 -2.84 -1.50", "Mo -5.02 0.98 0.00", "S -3.27 0.02 1.50", "S -3.27 0.02 -1.50"], "landing_from_above": ["Cr 0.00 0.00 1.36", "Mo 3.36 -1.94 0.01", "Mo 1.87 1.08 -0.11", "S 3.35 0.03 1.49", "S 3.43 -0.03 -1.54", "Mo 5.08 0.96 -0.01", "Mo -1.87 1.08 -0.11", "Mo -3.38 3.92 -0.01", "S -1.70 2.89 1.49", "S -1.69 2.99 -1.54", "Mo 0.00 3.88 0.01", "S 1.70 2.89 1.49", "S 1.69 2.99 -1.54", "Mo 3.38 3.92 -0.01", "Mo -1.71 -4.88 -0.01", "Mo -3.36 -1.94 0.01", "S -1.65 -2.92 1.49", "S -1.74 -2.96 -1.54", "Mo 1.71 -4.88 -0.01", "Mo 0.00 -2.15 -0.11", "S 1.65 -2.92 1.49", "S 1.74 -2.96 -1.54", "Mo -5.08 0.96 -0.01", "S -3.35 0.03 1.49", "S -3.43 -0.03 -1.54"], "top_of_the_path": ["Cr 0.00 0.00 0.00", "Mo 3.43 -1.98 0.00", "Mo 2.14 1.23 0.00", "S 3.52 -0.05 1.52", "S 3.52 -0.05 -1.52", "Mo 5.16 0.91 0.00", "Mo -2.14 1.24 0.00", "Mo -3.37 4.01 0.00", "S -1.72 3.07 1.52", "S -1.72 3.07 -1.52", "Mo 0.00 3.96 0.00", "S 1.72 3.07 1.52", "S 1.72 3.07 -1.52", "Mo 3.37 4.01 0.00", "Mo -1.79 -4.92 0.00", "Mo -3.43 -1.98 0.00", "S -1.80 -3.02 1.52", "S -1.80 -3.02 -1.52", "Mo 1.79 -4.92 0.00", "Mo 0.00 -2.47 0.00", "S 1.80 -3.02 1.52", "S 1.80 -3.02 -1.52", "Mo -5.16 0.91 0.00", "S -3.52 -0.05 1.52", "S -3.52 -0.05 -1.52"]}, "run_times": ["relaxation with r²SCAN+rVV10 in our DFT code (3 atoms): 6 s on 8 vCPUs (AMD EPYC).", "starting structures, relaxed by the learned potential PET-MAD-S 1.6 (79 atoms): 60 s on 4 vCPUs (AMD EPYC).", "r²SCAN+rVV10 relaxations in our DFT code, with searches for lower electronic states, 18 runs (79 to 80 atoms): 336 to 1,851 s each on 16 vCPUs (AMD EPYC, AMD EPYC 9755).", "a search for resting places and paths, by the learned potential PET-MAD-S 1.6 (80 atoms): 844 s on 8 vCPUs (AMD EPYC).", "r²SCAN+rVV10 climbing elastic band in our DFT code, with a search for lower electronic states at its top (80 atoms): 2,744 s on 16 vCPUs (AMD EPYC 9755).", "single points in our DFT code, with searches for lower electronic states, by r²SCAN+rVV10, rev-vdW-DF2, RPBE, 4 runs (1 to 80 atoms): 35 to 1,929 s each on 16 vCPUs (AMD EPYC, AMD EPYC 9755).", "HSE06+rVV10 single point in our DFT code, started from r²SCAN+rVV10's, with searches for lower electronic states, 2 runs (80 atoms): 61 to 80 s each on one H100.", "single points in our DFT code, with searches for lower electronic states, by r²SCAN+rVV10 (79 atoms): 419 s on 16 vCPUs (AMD EPYC 9755).", "HSE06+rVV10 single point in our DFT code, started from r²SCAN+rVV10's, with searches for lower electronic states (1 atoms): 17 s on one H200.", "HSE06+rVV10 single point in our DFT code, started from r²SCAN+rVV10's, with searches for lower electronic states (79 atoms): 2,176 s on 16 vCPUs (AMD EPYC).", "r²SCAN+rVV10 relaxation of the solid metal in our DFT code (2 atoms): 10 s on 8 vCPUs (AMD EPYC)."]}